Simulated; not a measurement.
{"formula": "CaPdGe3", "space_group": "P2/m", "property": "optical response and colour of a metal", "method": {"name": "r²SCAN", "program": "dft", "known_error": "In our tests on 21 metals, its reflectance near 633 nm missed the measured one by 4 percentage points in the median, but by 19 to 28 in copper, TiN and AuAl₂, and in an earlier test by 38 in VN."}, "notes": ["The spectrum is that of independent particles, without local fields or spin–orbit coupling. The free electrons' damping isn't calculated, but taken as 0.1 eV. The transitions between bands are smeared by 0.1 eV, and their lifetimes, which would smooth peaks and dips, are left out.", "A reflectance is a flat surface's at normal incidence, and the colour is that of its mirror reflection in daylight. They and ε are means over polarisations. The film is free-standing and has that mean ε, and the sunlight is AM1.5G. The sphere is far smaller than the wavelength, and a value for a range is a mean over photon energy.", "The lowest plasmon is taken as the first energy at which ε₁ rises through zero with an ε₂ under 2, or under 5 if that zero is sharp. The strongest peak of energy loss can lie far higher. Over 8 eV ε₁ often grazes zero, so the plasmon can be many eV wide, and another zero could have counted. Its energy hasn't been tested against measurement."], "caution": "The crystal's structure or ground state is in some doubt; see the notes after the results.", "structure": {"cell": {"a": 4.176, "b": 4.229, "c": 11.592, "beta": 100.18}, "sites": [["Ca", "2m", 0.1697, 0, 0.334], ["Pd", "2n", 0.4059, 0.5, 0.7763], ["Ge", "2m", 0.3829, 0, 0.8943], ["Ge", "2n", 0.0464, 0.5, 0.1072], ["Ge", "2n", 0.2808, 0.5, 0.5615]], "relaxed_in": "r²SCAN", "starting_structure": "a calculated one from the Alexandria database"}, "values": {"unscreened_plasma_energy_of_free_electrons_eV": 4.3, "least_unscreened_plasma_energy_over_polarisations_eV": 2.49, "polarisation_of_plasmon_and_onset": "in the direction in which the crystal conducts best", "lowest_plasmon_eV": 14.41, "interband_onset_eV": null, "reflectance_percent": {"450 nm": 51, "550 nm": 49, "633 nm": 49, "650 nm": 50}, "permittivity_at_633_nm": {"ε1": 2.9, "ε2": 14}, "interband_ε2": {"0.5 eV": 52, "0.75 eV": 33, "1 eV": 22, "1.25 eV": 18, "1.5 eV": 15, "2 eV": 14, "3 eV": 15, "5 eV": 7.7}, "colour_CIELAB": {"L*": 75, "a*": 0, "b*": -1, "C*": 1}, "sunlight_absorbed_by_an_opaque_piece_percent": 44, "daylight_through_a_10_nm_film_percent": 28, "width_of_hyperbolic_range_eV": 0.0, "absorption_of_a_small_sphere_in_water_um2_per_um3": {"400 to 700 nm": 17, "700 to 1350 nm": 6.4}, "mean_interband_ε2_from_800_to_2500_nm": 25}, "ground_state": {"method": "r²SCAN", "program": "dft", "energy_above_hull_meV_per_atom": 54, "magnetic_order": "none"}, "notes_on_the_results": {"notes": ["The free electrons' plasma energy is 4.30 eV (5.2 along b, 4.7 at 5° from a and 2.5 nearly perpendicular to the ab plane). The plasmon is given for light polarised in the direction in which the crystal conducts best. That polarisation's ε₁ first rises through zero at 3.27 eV, but with an ε₂ of 7.3 that is too damped to count as a plasmon. The lowest zero that is sharp, or has little loss, is the plasmon at 14.41 eV.", "Up to 8 eV, the mean ε₂ of the transitions between bands has a local peak of 18 at 2.7 eV. For light polarised in the direction in which the crystal conducts best, the ε₂ of the transitions between bands is already over 1 at 0.3 eV, the lowest energy that is looked at, so no onset is given. A clear window, in which it stays under 1 just above the plasmon, is looked for only where the plasmon lies under 5 eV.", "At 633 nm, by axis, ε is −3.9 + 11i along b, 0.85 + 15i at 20° from a and 12 + 17i at 30° from c. Depending on the polarisation, the reflectance runs from 46 to 53%, a contrast of 7 points.", "The absorption of a small sphere of it in water has no strong, clear peak between 0.5 and 5 eV, but rises to 66 μm² per μm³ by 5 eV. The sphere's plasmon needs ε₁ near −3.5 and a small ε₂.", "From 0.76 eV to 3.01 eV, ε₁ is negative for one polarisation and positive for another, and that is the widest of several such stretches. But to count as hyperbolic it has to be larger in size than ε₂ in both, and no such range is 0.05 eV wide. Within that stretch it comes nearest at 1.57 eV, where ε is −9.8 + 12i along b and 12 + 15i at 26° from c.", "The remaining notes are on the crystal's structure and ground state.", "Another structure of this formula, one built by analogy with a form of SrPdGe₃, in space group I4mm, lies 10 meV per atom below the crystal."]}, "run_times": {"this_property": ["r²SCAN single point with independent-particle optics (10 atoms, 300 k-points, 150-point k-mesh for the optics, 150 bands, k·p interpolation between the k-points): 82 s on 16 vCPUs (Intel Xeon)."]}}